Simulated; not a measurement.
{"formula": "In2Ru2O7", "space_group": "Fd-3m", "property": "infrared spectrum", "method": {"name": "PBEsol+U (U = 3.5 eV on Ru), from the harmonic vibrations at Γ and the Born charges", "program": "dft", "known_error": "In our tests of r²SCAN on 200 measured infrared and Raman lines of 41 crystals, half of the frequencies were within 1.6% and nine in ten within 7%, soft ones worst, but no intensity was compared with a measurement; none of those tests was on a magnet or was in PBEsol+U."}, "notes": ["By symmetry, the optical modes are A1g + Eg + 4T2g, seen in Raman spectra alone; 7T1u, seen in infrared spectra alone; and 3A2u + 3Eu + 2T1g + 4T2u, seen in neither.", "Only a few kinds of bond are examined in naming a mode's motion, so it may also stretch others.", "The magnetic order has less symmetry than the atoms, and the modes are averaged over its domains, so any splitting that it causes is left out.", "The lines are at their harmonic, transverse frequencies. Stability away from Γ wasn't calculated. Intensities are areas, averaged over directions and for a mole of the formula as it's written. A relative one has the largest as 100, and is null where symmetry forbids the line. Only the main shares of the kinetic energy are given.", "The remaining notes are on the crystal's structure and ground state.", "r²SCAN can choose the wrong magnetic order, or give one to a crystal that really has none."], "caution": "The crystal's structure or ground state is in some doubt; see the notes after the results.", "structure": {"origin_choice": 2, "cell": {"a": 9.99}, "sites": [["In", "16c", 0, 0, 0], ["Ru", "16d", 0.5, 0.5, 0.5], ["O", "8a", 0.125, 0.125, 0.125], ["O", "48f", 0.412, 0.125, 0.125]], "relaxed_in": "r²SCAN", "starting_structure": "a calculated one from the Alexandria database"}, "values": {"infrared_active_lines": 7, "strongest_line_cm-1": 615, "its_intensity_km_per_mol": 5416, "total_intensity_km_per_mol": 10964, "highest_polar_longitudinal_frequency_cm-1": 707, "lines": [{"frequency_cm-1": 79, "symmetry": "T2u", "relative_intensity": null, "raman_active": false, "kinetic_energy": "In 100%"}, {"frequency_cm-1": 99, "symmetry": "Eu", "relative_intensity": null, "raman_active": false, "kinetic_energy": "In 83%"}, {"frequency_cm-1": 119, "symmetry": "T1u", "relative_intensity": 15, "raman_active": false, "kinetic_energy": "In 54%, Ru 34%"}, {"frequency_cm-1": 141, "symmetry": "T1u", "relative_intensity": 0, "raman_active": false, "kinetic_energy": "In 88%"}, {"frequency_cm-1": 158, "symmetry": "T1g", "relative_intensity": null, "raman_active": false, "kinetic_energy": "O 100%"}, {"frequency_cm-1": 196, "symmetry": "T2u", "relative_intensity": null, "raman_active": false, "kinetic_energy": "Ru 87%"}, {"frequency_cm-1": 227, "symmetry": "T1u", "relative_intensity": 5, "raman_active": false, "kinetic_energy": "O 68%, Ru 31%"}, {"frequency_cm-1": 227, "symmetry": "Eu", "relative_intensity": null, "raman_active": false, "kinetic_energy": "Ru 53%, O 32%, In 16%"}, {"frequency_cm-1": 243, "symmetry": "A2u", "relative_intensity": null, "raman_active": false, "kinetic_energy": "In 77%"}, {"frequency_cm-1": 290, "symmetry": "T1u", "relative_intensity": 1, "raman_active": false, "kinetic_energy": "Ru 51%, O 45%"}, {"frequency_cm-1": 291, "symmetry": "T2g", "relative_intensity": null, "raman_active": true, "kinetic_energy": "O 100%"}, {"frequency_cm-1": 308, "symmetry": "A2u", "relative_intensity": null, "raman_active": false, "kinetic_energy": "Ru 72%, In 21%"}, {"frequency_cm-1": 330, "symmetry": "T2g", "relative_intensity": null, "raman_active": true, "kinetic_energy": "O 100%"}, {"frequency_cm-1": 331, "symmetry": "Eg", "relative_intensity": null, "raman_active": true, "kinetic_energy": "O 100%"}, {"frequency_cm-1": 335, "symmetry": "T2u", "relative_intensity": null, "raman_active": false, "kinetic_energy": "O 92%"}, {"frequency_cm-1": 419, "symmetry": "T1u", "relative_intensity": 63, "raman_active": false, "kinetic_energy": "O 75%, Ru 17%"}, {"frequency_cm-1": 430, "symmetry": "A2u", "relative_intensity": null, "raman_active": false, "kinetic_energy": "O 84%"}, {"frequency_cm-1": 465, "symmetry": "A1g", "relative_intensity": null, "raman_active": true, "kinetic_energy": "O 100%"}, {"frequency_cm-1": 491, "symmetry": "T2g", "relative_intensity": null, "raman_active": true, "kinetic_energy": "O 100%"}, {"frequency_cm-1": 504, "symmetry": "Eu", "relative_intensity": null, "raman_active": false, "kinetic_energy": "O 66%, Ru 33%", "motion": "stretches Ru–O"}, {"frequency_cm-1": 509, "symmetry": "T1u", "relative_intensity": 17, "raman_active": false, "kinetic_energy": "O 83%, Ru 15%"}, {"frequency_cm-1": 613, "symmetry": "T1g", "relative_intensity": null, "raman_active": false, "kinetic_energy": "O 100%", "motion": "stretches Ru–O"}, {"frequency_cm-1": 615, "symmetry": "T1u", "relative_intensity": 100, "raman_active": false, "kinetic_energy": "O 90%", "motion": "stretches Ru–O"}, {"frequency_cm-1": 683, "symmetry": "T2u", "relative_intensity": null, "raman_active": false, "kinetic_energy": "O 95%", "motion": "stretches Ru–O"}, {"frequency_cm-1": 750, "symmetry": "T2g", "relative_intensity": null, "raman_active": true, "kinetic_energy": "O 100%", "motion": "stretches Ru–O"}]}, "ground_state": {"method": "r²SCAN", "program": "dft", "energy_above_hull_meV_per_atom": 49, "magnetic_order": "antiferromagnetic", "kind_of_order_is_decided_in_this_method": false}, "notes_on_the_results": {"notes": ["In r²SCAN the gap is under 0.3 eV, so the crystal was relaxed again in PBEsol+U, with a U of 3.5 eV on Ru. These results are for that crystal, and the structure that is given is the one from which it began. The new cell is 0.4% smaller, and its gap on the k-mesh is 1.35 eV.", "The Born charges, as means over directions and each element's atoms, are 3.66 for In, 4.70 for Ru and −2.39 for O. A line's dipole needn't follow from the mean Born charges, since their principal values run from 3.35 to 5.38 for Ru and from −4.14 to −1.46 for O. A flat surface's strongest phonon polariton, at which the permittivity is −1, lies at 696 cm⁻¹.", "The remaining notes are on the crystal's structure and ground state.", "The magnetic order is undecided, since the states that were compared may fill their orbitals differently.", "In its magnetic order, a distortion shifts atoms by up to 0.02 Å, which is averaged out in the structure that is given.", "Without a U, the gap in r²SCAN of a compound with moments on an open d shell can be several times too narrow.", "The ground state leaves out spin–orbit coupling, which is strong on Ru, and can change or remove the moments, and with them the order and any gap."]}, "run_times": {"this_property": ["PBEsol+U single point, 4 runs (22 atoms, spin-polarised): from 11 s (3×3×3 k-mesh, light settings) to 25 s (75 k-points) on 4 vCPUs (AMD EPYC), summing to 67 s.", "PBEsol+U single point (22 atoms, 200 k-points, spin-polarised): 16 s on 16 vCPUs (AMD EPYC).", "PBEsol+U search for the lowest filling of the orbitals, 2 runs (22 atoms, 2×2×2 k-mesh, spin-polarised, light settings): 7 to 69 s each on 4 vCPUs (AMD EPYC).", "PBEsol+U relaxation (22 atoms, 75 k-points, spin-polarised, 5 steps): 17 s on 16 vCPUs (AMD EPYC).", "PBEsol+U single point with band energies, 2 runs (22 atoms, 200 k-points, spin-polarised): 16 s (bands at 19 k-points) and 19 s (bands at 51 k-points) on 16 vCPUs (AMD EPYC).", "PBEsol+U DFPT Γ-point phonons, permittivity and Born charges with their ground state (22 atoms, 75 k-points, 144-point k-mesh for the field's response in a reduced basis, spin-polarised): 24 min on 16 vCPUs (AMD EPYC).", "Together these used 6.7 vCPU-hours."]}}